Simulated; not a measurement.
{"formula": "YCuO2", "space_group": "R-3m", "property": "point defect", "of": {"defect": "interstitial Y"}, "method": {"name": "r²SCAN supercell at one k-point, searched from several starting structures in PBEsol, corrected for its size, and set against HSE06's band edges", "program": "VASP 6.6.1, with our DFT code for the band edges and the permittivity, and pydefect 0.10.1 for the correction", "known_error": "This sort of defect wasn't checked systematically, but donors' levels deeper than 0.1 eV were 0.4 eV from measured ones on average, and anion vacancies' 0.6 eV; formation energies were 0.5 eV off for Schottky and Frenkel pairs, nearly all in halides, and a like calculation of neutral oxygen vacancies was 0.8 eV off."}, "notes": ["Charges from +3 to −3 were calculated, in a supercell of 64 atoms whose images lie 9.9 Å apart. There, at one mean-value k-point, away from Γ, VASP relaxed 15 defect structures with PBEsol, and then, with r²SCAN, the best at each charge that the defect held. A relaxation stops, often at its first step in the second functional, once it is predicted to gain under 4 meV more in the first or 8 meV in the second, and that gain is counted. One that runs out of steps may have up to 50 meV left. The size correction (after Kumagai and Oba) uses a static permittivity of 7.7 to 11.7 by axis.", "Each charge's spin was chosen in PBEsol, at a k-point that splits degenerate levels, so a higher one may be the true one. Only its likeliest places were calculated, so a lower one may have been missed. Only the nearest neighbours are listed, so longer bonds may be left out.", "The remaining notes are on the crystal's structure and ground state.", "r²SCAN binds monovalent Cu in oxides too weakly against divalent Cu and the metal, by about 0.1 eV for each Cu atom in our test against measurement. So it makes Cu₂O unstable against CuO and Cu, though the real one is stable.", "r²SCAN puts Cu's and Ag's filled d levels too high, so such a compound's gap is typically 0.8 to 1.5 eV too narrow, and can close."], "caution": "Some of these results are doubtful; see the notes after them.", "structure": {"cell": {"a": 3.533, "c": 17}, "sites": [["Y", "3a", 0, 0, 0], ["Cu", "3b", 0, 0, 0.5], ["O", "6c", 0, 0, 0.3936]], "relaxed_in": "r²SCAN", "starting_structure": "a calculated one from the Materials Project"}, "values": {"stable_charges": null, "transition_levels": null, "formation_energy_with_fermi_level_at_valence_band_top_eV": null, "formation_energy_with_fermi_level_in_mid_gap_eV": null}, "ground_state": {"method": "r²SCAN", "program": "our DFT code", "energy_above_hull_meV_per_atom": 21, "magnetic_order": "none"}, "notes_on_the_results": {"notes": ["The band edges are HSE06's, by our DFT code, 3.9 eV apart. Aligned by the mean electrostatic potential, HSE06's valence-band top lies 0.73 eV below r²SCAN's, and its conduction-band bottom 0.23 eV above r²SCAN's, whose gap is 2.95 eV with the supercell's settings. Unless it is said below, a deep level stays put while those edges move, so its depth changes by that edge's shift.", "The defect's levels aren't settled, since at a charge of −3 the whole cell rearranged. Started from the same rearrangement, the perfect supercell gains nothing that matters in PBEsol, so the rearrangement is the defect's own, and reaches too far for this cell.", "The study goes on without counting those runs of the defect, so none of the numbers below is settled. That leaves no calculated state at a charge of −3, though one there may be stable. It may lie far lower, so any formation energy below may be far too high, and any charge beyond those that were calculated is a guess. As the Fermi level rises through the gap, the defect's charge goes from +3 to +2, then +1, then 0, then −1, then −2. (+3/+2) lies 1.92 eV above the valence-band top and 2.00 eV below the conduction-band bottom. (+2/+1) lies 2.18 eV above the valence-band top and 1.74 eV below the conduction-band bottom. (+1/0) lies 2.24 eV above the valence-band top and 1.68 eV below the conduction-band bottom. (0/−1) lies 2.40 eV above the valence-band top and 1.52 eV below the conduction-band bottom. (−1/−2) lies 2.52 eV above the valence-band top and 1.39 eV below the conduction-band bottom.", "At a charge of +3, it has 6 O at 2.40 to 2.46 Å and 3 Cu at 2.92 Å, and 3 Cu atoms have moved 0.9 Å away from it. At a charge of +2, with one unpaired electron and 55% of the atoms' spin on three Cu, it has 6 O at 2.32 to 2.47 Å, and 3 Cu atoms have moved 0.9 to 1.0 Å away from it. At a charge of +1, it has 6 O at 2.27 to 2.49 Å, and 3 Cu atoms have moved 0.8 to 0.9 Å away from it. At a charge of 0, with one unpaired electron and 56% of the atoms' spin on three Cu, it has 6 O at 2.32 to 2.44 Å, and 3 Cu atoms have moved 0.8 to 1.0 Å away from it. At a charge of −1, it has 6 O at 2.29 to 2.50 Å, and 3 Cu atoms have moved 0.8 to 1.0 Å away from it.", "Formation energy, not settled: 6.49 eV with the Fermi level in mid-gap (0.65 eV at the valence-band top and 4.07 eV at the conduction-band bottom), under the conditions of growth that favour the defect most, with a chemical potential, counted from the element at 0 K, of −7.37 eV for Y, in equilibrium with elemental Cu and solid Y₂O₃ from the Materials Project. These energies put the crystal 21 meV per atom above its competing phases of other formulas, which is within the functional's error, so it is taken as level with them, which narrows the chemical potentials' range or fixes them.", "At a charge of +3 the defect can capture an electron from the conduction-band bottom, which frees 2.00 eV. Its luminescence isn't settled, since its levels aren't, so these numbers are only for information. The atoms then move, by 3.0 amu^½ Å in mass-weighted distance, and give 0.40 eV to phonons, so the emission peaks at 1.60 eV. Of that relaxation, 0.12 eV is the correction for the cell's size, mostly for the ions' polarisation beyond it. The motion and its forces are only those within the cell. By the forces that set off that motion, the phonons' mean energy is 34 meV, and so the Huang–Rhys factor is 12. That makes the band 0.27 eV wide at half its height in the cold, and 0.36 eV at 300 K. The two states' parabolas cross 1.6 eV up, which is the classical barrier to capture without light. Any error in HSE06's gap passes into these energies.", "At a charge of −3 at least one starting structure didn't settle, or rearranged the whole cell, and is left out.", "These further numbers aren't settled. A state at a charge of −3 isn't counted, since the whole cell rearranged. If it is counted, then by r²SCAN's own states, at +3, +2, +1, 0, −1, −2 and −3, (−2/−3) lies 1.29 eV below the conduction-band bottom.", "Another form of this crystal is 1 meV per atom lower, so this one may be unstable to a distortion that this supercell can't hold."]}, "run_times": {"this_property": ["Our DFT code, r²SCAN single point (4 atoms, 196 k-points): 4 s on 4 vCPUs (AMD EPYC).", "Our DFT code, HSE06 single point with band energies, 2 runs (4 atoms, 196 k-points): 15 s (bands at 1 k-point) and 17 s (bands at 3 k-points) on 16 vCPUs (AMD EPYC).", "Our DFT code, r²SCAN single point with band energies (4 atoms, 320 k-points, bands at 4 k-points): 4 s on 4 vCPUs (AMD EPYC).", "Our DFT code, r²SCAN DFPT Γ-point phonons, permittivity and Born charges with their ground state (4 atoms, 256 k-points, further k-points of its own for the field's response): 19 s on 4 vCPUs (AMD EPYC).", "pydefect, finite-size charge corrections, 21 runs: 2 to 4 s each on 4 vCPUs (AMD EPYC), summing to 52 s.", "Its runs, timed or not, include those on the perfect crystal, and any on an element, but not those behind its hull of competing phases."]}}